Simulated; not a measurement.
{"formula": "WCr8", "space_group": "I4/mmm", "property": "Bader charges", "method": {"name": "r²SCAN, with Bader's analysis of the density", "program": "our DFT code", "known_error": "In our tests on over 100 crystals, our DFT code's and VASP's mean charges of an element differed by 0.01 e in the median, and by about 0.3 e at most, in perchlorates, where our DFT code's match a calculation with all the electrons."}, "notes": ["A Bader charge is not an oxidation state: in a salt it's usually smaller, and in an alloy it also counts how the atoms share the space.", "Our own script averages the atoms' charges, and gives any maximum of the density on a bond between two like atoms of a non-metal or metalloid to those atoms.", "Electrons between the atoms, as in an electride, count as an atom's unless the density has a maximum there.", "The values leave out spin–orbit coupling.", "The remaining notes are on the crystal's structure and ground state.", "r²SCAN puts the magnetic metals Cr, Fe and Co too low in energy beside many of their compounds, so one that has been made can seem unstable, most of all where that element is among its competing phases.", "The magnetic orders were compared without spin–orbit coupling, which is strong on W, and can change which is lowest.", "r²SCAN can give a metal moments that are too large, or that the real one lacks, and can choose the wrong order."], "values": {"mean_charges_e": {"W": -0.63, "Cr": 0.08}, "mean_basin_volumes_Å3": {"W": 18.0, "Cr": 12.6}}, "structure": {"cell": {"a": 8.924, "c": 2.982}, "sites": [["W", "2a", 0, 0, 0], ["Cr", "8h", 0.3325, 0.3325, 0], ["Cr", "8i", 0.3351, 0, 0]], "relaxed_in": "r²SCAN", "starting_structure": "a calculated one from the Alexandria database"}, "ground_state": {"method": "r²SCAN", "program": "our DFT code", "energy_above_hull_meV_per_atom": 74, "magnetic_order": "antiferromagnetic"}, "run_times": {"this_property": ["Our DFT code, r²SCAN single point with Bader charges (18 atoms, 352 k-points, spin-polarised): 40 s on 16 vCPUs (AMD EPYC)."]}}